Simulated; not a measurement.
{"formula": "CaAu2Al2", "space_group": "I4/mmm", "property": "electric field gradients and quadrupole couplings", "method": {"name": "r²SCAN", "program": "dft", "known_error": "These runs use's own PAW data, which differ from the ground state's."}, "notes": ["The gradients are for atoms at rest. Vzz is the tensor's principal value of largest size. A coupling is the size of eQVzz/h, for the isotope's tabulated quadrupole moment Q (Stone, IAEA, INDC(NDS)-0833, 2021).", "Spin–orbit coupling is left out, which can move the gradients at and beside Au. In our tests it moved some heavy elements' by next to nothing, and Bi's in Bi₂Se₃ by over half."], "caution": "Some of these results are doubtful; see the notes after them.", "structure": {"cell": {"a": 4.209, "c": 11.431}, "sites": [["Ca", "2a", 0, 0, 0], ["Au", "4e", 0, 0, 0.3787], ["Al", "4d", 0, 0.5, 0.25]], "relaxed_in": "r²SCAN", "starting_structure": "a calculated one from the Open Quantum Materials Database"}, "values": {"sites": {"Ca": {"Vzz_1e21_V_per_m2": 1.94, "asymmetry": 0.0, "isotope": "43Ca", "quadrupole_coupling_size_MHz": 1.91, "highest_NQR_line_MHz": 0.41}, "Au": {"Vzz_1e21_V_per_m2": -5.77, "asymmetry": 0.0, "Vzz_axis": "along c (towards a neighbouring Au)", "isotope": "197Au", "quadrupole_coupling_size_MHz": 76.3, "highest_NQR_line_MHz": 38.1}, "Al": {"Vzz_1e21_V_per_m2": -0.48, "asymmetry": 0.0, "isotope": "27Al", "quadrupole_coupling_size_MHz": 1.71, "highest_NQR_line_MHz": 0.513}}}, "ground_state": {"method": "r²SCAN", "program": "dft", "energy_above_hull_meV_per_atom": 0, "magnetic_order": "none"}, "notes_on_the_results": {"notes": ["By Löwdin's projections in the DFT code, Au's d orbitals hold 9.59 electrons, and dxy + dx²−y² − (dxz + dyz)/2 − dz² is −0.02, with z along the axis of Vzz. These counts move charge from anions to cations, so they compare only between sites with like neighbours, and to about 0.03 electron. A positive imbalance makes Vzz more positive, but uneven p orbitals, which aren't counted, often outweigh it.", "The gradient at Au is less sure than the known error says. Those of linear gold(I) were 11 to 38% too small, and those of square-planar gold(III) up to 1.9 mm/s off, most of all where the measured one is near zero.", "At Ca and Al, a coarser mesh of k-points may change the gradient by up to a quarter, or by 0.04 × 10²¹ V/m² where it is small."]}, "run_times": {"this_property": ["r²SCAN single point with electric field gradients (5 atoms, 4,000 k-points): 68 s on 4 vCPUs (Intel Xeon).", "r²SCAN single point with electric field gradients on a coarser k-mesh as a check (5 atoms, 1,944 k-points): 46 s on 4 vCPUs (Intel Xeon).", "r²SCAN single point (5 atoms, 864 k-points): 15 s on 4 vCPUs (Intel Xeon).", "Together these used 8.6 vCPU-minutes."]}}